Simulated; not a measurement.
{"formula": "Ba8ZrTi7O24", "space_group": "I4mm", "property": "spin–orbit splittings at the band edges", "method": {"name": "r²SCAN with spin–orbit coupling", "program": "dft", "known_error": "In our tests on 11 semiconductors with no atom heavier than tellurium, r²SCAN's split-off energies were typically 5% under the measured ones (in Carrier and Wei, arXiv:cond-mat/0403409), while its gaps are usually too narrow, and its spin splittings have had only one test against measurement (Sakano et al., arXiv:1205.3005)."}, "notes": ["The bands, and so the gap, were made self-consistent with spin–orbit coupling, with no atom moved.", "But for a few atoms, the crystal's cell is nearly 8 copies of a smaller one. The smaller cell's bands and phonon branches are folded into this one's zone, so a gap may be direct, or a state or mode lie at Γ, only by that folding.", "The remaining notes are on the crystal's structure and ground state.", "The gap in r²SCAN is typically 20 to 30% too narrow, by our tests."], "values": {"r²SCAN_gap_without_the_coupling_eV": 2.25, "r²SCAN_gap_with_the_coupling_eV": 2.25, "valence_top_at": "Γ", "conduction_bottom_at": "Γ", "valence_spin_splitting_meV": 0, "valence_spin_splitting_coefficient_α_eV_Å": "under 0.05", "conduction_spin_splitting_meV": 0, "conduction_spin_splitting_coefficient_α_eV_Å": "under 0.05"}, "structure": {"cell": {"a": 8.01, "c": 16.438}, "sites": [["Ba", "8c", 0.2455, 0.2455, 0], ["Ba", "8c", 0.2481, 0.2481, 0.2528], ["Zr", "2a", 0, 0, 0.6266], ["Ti", "2a", 0, 0, 0.1312], ["Ti", "2a", 0, 0, 0.3795], ["Ti", "2a", 0, 0, 0.8773], ["Ti", "4b", 0, 0.5, 0.1321], ["Ti", "4b", 0, 0.5, 0.381], ["O", "2a", 0, 0, 0.2433], ["O", "2a", 0, 0, 0.4918], ["O", "2a", 0, 0, 0.7503], ["O", "2a", 0, 0, 0.9914], ["O", "4b", 0, 0.5, 0.2431], ["O", "4b", 0, 0.5, 0.4911], ["O", "8d", 0.2487, 0, 0.1222], ["O", "8d", 0.2489, 0, 0.3712], ["O", "8d", 0.2512, 0, 0.8719], ["O", "8d", 0.2592, 0, 0.6199]], "relaxed_in": "r²SCAN", "starting_structure": "an ordered model of a disordered alloy, made by putting other elements into a structure from the Materials Project or the Crystallography Open Database and relaxing it with the learned potential PET-OMat"}, "ground_state": {"method": "r²SCAN", "program": "dft", "energy_above_hull_meV_per_atom": 5, "magnetic_order": "none"}, "notes_on_the_results": {"notes": ["Without the coupling, neither edge is a threefold level that lies clear of the other bands, so no split-off energy is given.", "Spins at the valence edge: the band's two branches lie within 1 meV of each other. Near Γ they have no splitting that is linear in k, or one with a coefficient under 0.05 eV Å.", "Spins at the conduction edge: the band's two branches lie within 1 meV of each other. Near Γ they have no splitting that is linear in k, or one with a coefficient under 0.05 eV Å."]}, "run_times": {"this_property": ["r²SCAN+SOC single point with band energies (40 atoms, 16 k-points, with a search for the band edges over many further k-points): 3.3 min on 16 vCPUs (AMD EPYC)."]}}